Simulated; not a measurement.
{"formula": "Ba2P2TeO9", "space_group": "P-1", "property": "lattice thermal conductivity", "of": {"temperature_K": 300}, "method": {"name": "the phonons' Boltzmann equation with three-phonon, four-phonon and isotope scattering, and wave-like tunnelling between branches, on forces from r²SCAN", "program": "The DFT code, phono3py 4.13 and FourPhonon 1.3, with our own scripts for the force constants", "known_error": "In our test of r²SCAN near 300 K on 44 crystals that are bonded in three dimensions, it lay typically 13% above single crystals' measured values and 50% above polycrystals', and one in ten was off by a factor of 2."}, "notes": ["The crystal is taken as perfectly ordered, and any mixing of its elements on one kind of site, as in a solid solution, would usually lower the conductivity, and greatly if their masses differ widely.", "The conductivity is a mean over directions, for the perfect lattice as it is at 0 K, whether or not that survives to this temperature.", "The force constants were fitted to the forces in 142 randomly displaced supercells, with Born charges found by perturbation theory with r²SCAN.", "The strongest bonds set the cubic forces' share, which says little of a loosely held atom.", "The carriers' medians are weighted by the heat that each mode carries, and that of the free path needn't be the product of the other two. These medians follow whichever modes still carry the heat, so more scattering can raise them.", "Branches are counted from the lowest at each wavevector.", "The phonons' mesh has 175 wavevectors, and a listed mode's share of the heat is that of all its equivalent wavevectors together. The modes nearest Γ also stand for the longer waves that the mesh misses, so their shares, and those of the lowest frequencies, depend on the mesh. The four-phonon rates are sampled at random, so the lifetime and share of a mode that is scattered mostly that way can be far off.", "Tunnelling between branches is in the conductivity, and is left out of the shares of the heat and of the medians.", "An element's sites are numbered in the order in which the structure lists them.", "Wavevectors q are in the reciprocal axes of the conventional cell.", "The values leave out spin–orbit coupling.", "The remaining notes are on the crystal's structure and ground state.", "The gap in r²SCAN is typically 20 to 30% too narrow, by our tests."], "values": {"conductivity_W_per_m_K": 1.4, "conductivity_by_axis_W_per_m_K": {"a": 1.4, "b": 1.6, "c": 1.4}, "principal_conductivities_W_per_m_K": [1.1, 1.4, 1.7], "isotopically_pure_conductivity_W_per_m_K": 1.4, "conductivity_in_100_nm_grains_W_per_m_K": 1.1, "conductivity_by_axis_within_one_100_nm_grain_W_per_m_K": {"a": 1.1, "b": 1.3, "c": 1.1}, "frequency_below_which_heat_is_carried_in_100_nm_grains_cm-1": {"50%": 42, "90%": 160}, "percent_of_heat_by_the_lowest_three_branches_in_100_nm_grains": 72, "lattice_thermal_diffusivity_mm2_per_s": 0.73, "isochoric_heat_capacity_MJ_per_m3_K": 1.91, "heat_carriers": {"median_free_path_nm": 22, "median_speed_km_per_s": 2.4, "median_lifetime_ps": 7.2, "percent_of_heat_capacity_that_carries_half_the_heat": 0.56}, "frequency_below_which_heat_is_carried_cm-1": {"50%": 37, "90%": 118}, "percent_of_heat_by_frequency_cm-1": {"0 to 50": 71, "50 to 100": 17, "100 to 150": 4, "150 to 200": 2, "200 to 250": 1, "250 to 300": 1, "over 300": 4}, "percent_of_heat_by_branch": {"1": 31, "2": 29, "3": 18, "4": 2, "5": 2, "6": 1, "7 to 84": 17}, "modes_that_carry_the_most_heat": [{"branch": 1, "at": "q = (0, 0, 1/5)", "equivalent_wavevectors": 2, "frequency_cm-1": 19, "speed_km_per_s": 3.0, "lifetime_ps": 35, "percent_of_heat": 5.3}, {"branch": 2, "at": "q = (1/7, 0, 0)", "equivalent_wavevectors": 2, "frequency_cm-1": 18, "speed_km_per_s": 2.6, "lifetime_ps": 49, "percent_of_heat": 5.1}, {"branch": 1, "at": "q = (1/7, 0, 0)", "equivalent_wavevectors": 2, "frequency_cm-1": 13, "speed_km_per_s": 2.4, "lifetime_ps": 34, "percent_of_heat": 3.0}, {"branch": 3, "at": "q = (1/7, 0, 0)", "equivalent_wavevectors": 2, "frequency_cm-1": 31, "speed_km_per_s": 4.2, "lifetime_ps": 11, "percent_of_heat": 2.8}, {"branch": 2, "at": "q = (0, 0, 1/5)", "equivalent_wavevectors": 2, "frequency_cm-1": 20, "speed_km_per_s": 2.7, "lifetime_ps": 19, "percent_of_heat": 2.4}, {"branch": 2, "at": "q = (1/7, 1/5, 0)", "equivalent_wavevectors": 2, "frequency_cm-1": 30, "speed_km_per_s": 2.8, "lifetime_ps": 15, "percent_of_heat": 2.2}, {"branch": 3, "at": "q = (0, 1/5, 0)", "equivalent_wavevectors": 2, "frequency_cm-1": 43, "speed_km_per_s": 4.0, "lifetime_ps": 6.5, "percent_of_heat": 2.1}, {"branch": 2, "at": "q = (0, 1/5, 0)", "equivalent_wavevectors": 2, "frequency_cm-1": 28, "speed_km_per_s": 3.2, "lifetime_ps": 9.9, "percent_of_heat": 2.0}], "heat_capacity_weighted_anharmonic_linewidth_percent_of_frequency": 3.3, "cubic_forces_at_classical_thermal_displacements_percent_of_harmonic": 13, "four_phonon_percent_of_heat_carrying_phonons_scattering": 26, "tunnelling_percent_of_conductivity": 19}, "structure": {"cell": {"a": 6.955, "b": 7.407, "c": 8.934, "alpha": 76.84, "beta": 80.1, "gamma": 75.66}, "sites": [["Ba", "2i", 0.1027, 0.3834, 0.2434], ["Ba", "2i", 0.3673, 0.8052, 0.4173], ["P", "2i", 0.1381, 0.1213, 0.6463], ["P", "2i", 0.3775, 0.5193, 0.8172], ["Te", "2i", 0.3525, 0.8883, 0.9555], ["O", "2i", 0.0366, 0.7083, 0.3494], ["O", "2i", 0.0687, 0.9352, 0.6745], ["O", "2i", 0.199, 0.5261, 0.94], ["O", "2i", 0.2767, 0.1104, 0.7763], ["O", "2i", 0.2799, 0.149, 0.4942], ["O", "2i", 0.3302, 0.5211, 0.6568], ["O", "2i", 0.3792, 0.0726, 0.0998], ["O", "2i", 0.4476, 0.6544, 0.1439], ["O", "2i", 0.4688, 0.6999, 0.8051]], "relaxed_in": "r²SCAN", "starting_structure": "a calculated one from the Materials Project"}, "ground_state": {"method": "r²SCAN", "program": "dft", "energy_above_hull_meV_per_atom": 0, "magnetic_order": "none"}, "notes_on_the_results": {"notes": ["The direction of the lowest principal value lies 38° from the normal to b and c.", "The conductivity would be 34% higher without four-phonon scattering, and unchanged in the relaxation-time approximation.", "Our own correction for the longest sound waves, which phono3py's mesh samples poorly, gives 16% of the conductivity.", "The grains' walls are taken to scatter every phonon. The conductivity in grains includes 0.27 W/(m K) of tunnelling, which was calculated again with the walls' scattering added to the modes' widths. The values by axis within one grain include tunnelling.", "Tunnelling isn't calculated again for the mean values without four-phonon scattering and with one isotope of each element, but is held at 0.27 W/(m K).", "By the fitted force constants, the lowest optical mode at Γ is 59 cm⁻¹, with 44% of its kinetic energy on O (21% on O1), 41% on Ba (26% on Ba2 and 15% on Ba1) and 11% on Te; and the lowest mode of the waves that double the cell, at q = (1/2, 0, 0), is 35 cm⁻¹, moving the atoms mostly along b, with 39% of its kinetic energy on Te, 32% on O, 17% on Ba (15% on Ba2) and 12% on P. Under 40 cm⁻¹ the fit can be off by tens of cm⁻¹, and can hide a weak instability. A mode can be low because its atoms are heavy, so these shares needn't show which atom is held most loosely.", "A separate calculation of its harmonic spectrum, by frozen waves, found no imaginary mode at its own wavevectors."]}, "run_times": {"this_property": ["Drawing of randomly displaced supercells: 6 s on 4 vCPUs (AMD EPYC).", "r²SCAN single point, 140 runs: from 8 s (84 atoms, 4 k-points) to 43 s (140 atoms, 6 k-points) on 16 vCPUs, summing to 42 min.", "r²SCAN single point, 6 runs (84 atoms, 2 k-points): 15 to 30 s each on 4 vCPUs (AMD EPYC), summing to 2.6 min.", "r²SCAN DFPT permittivity and Born charges with their ground state (28 atoms, 24 k-points, further k-points of its own for the field's response): 32 s on 16 vCPUs (AMD EPYC).", "phono3py and FourPhonon, phonon Boltzmann transport with three-phonon scattering and randomly sampled four-phonon processes, after a fit of force constants to given forces (28 atoms, 175 three-phonon q-points): 22 min on 32 vCPUs (Intel Xeon).", "Together these used 23 vCPU-hours."]}}